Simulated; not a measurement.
{"formula": "NaYCo2F8", "space_group": "Cmmm", "property": "magnetic ground state among collinear orders", "method": {"name": "r²SCAN+U (U = 2.3 eV on Co)", "program": "dft", "known_error": "On oxides and halides with a U in our tests, it told rightly whether a magnet has a net moment or is an antiferromagnet in 158 of 184, missed measured ordered moments by 0.3 μB on average, and gave an order to 10 of 11 that really have none. Its competing phases and elements may have used any of our builds. Put on one zero, their energies agreed within 0.13 meV per atom in nine of ten, but about one magnetic run in fifty ended in another state."}, "notes": ["The moments are spins alone, and a site's is that within a sphere whose radius is about 0.4 of its atom's shortest bond.", "A label such as F1 counts that element's sites, in the structure's order.", "In our tests on five chlorides and bromides, the gap in r²SCAN with a U was up to 1.5 eV too narrow. We have tested no fluoride, whose gap may be several eV too narrow."], "caution": "Some of these results are doubtful; see the notes after them.", "structure": {"cell": {"a": 6.965, "b": 7.009, "c": 6.597}, "sites": [["Na", "2a", 0, 0, 0], ["Y", "2d", 0, 0, 0.5], ["Co", "4l", 0, 0.5, 0.2382], ["F", "4i", 0, 0.3179, 0], ["F", "4j", 0, 0.315, 0.5], ["F", "8o", 0.2111, 0, 0.2604]], "relaxed_in": "r²SCAN+U (U = 2.3 eV on Co)", "starting_structure": "a calculated one from the Alexandria database"}, "values": {"magnetic_order": "antiferromagnetic", "kind_of_order_is_decided_in_this_method": true, "net_moment_μB_per_formula_unit": 0.0, "site_moments_μB": {"Co": [2.64, -2.64], "F1": [0.06, -0.06]}, "list_of_orders": [{"order": "the ground state's order (spins opposed in none of the Co–Co pairs at 3.14 Å, all at 3.45 Å and all at 4.94 Å)", "energy_meV_per_magnetic_atom": -1.4}, {"order": "spins opposed in none of the Co–Co pairs at 3.14 Å, all at 3.45 Å and none at 4.94 Å", "energy_meV_per_magnetic_atom": -1.4}, {"order": "spins opposed in none of the Co–Co pairs at 3.14 Å, all at 3.45 Å and half at 4.94 Å", "energy_meV_per_magnetic_atom": -1.3}, {"order": "spins opposed in all of the Co–Co pairs at 3.14 Å, all at 3.45 Å and none at 4.94 Å", "energy_meV_per_magnetic_atom": -1.0}, {"order": "parallel spins", "energy_meV_per_magnetic_atom": 0}]}, "ground_state": {"method": "r²SCAN+U", "program": "dft", "energy_above_hull_meV_per_atom": 77}, "notes_on_the_results": {"notes": ["By their coarse meshes of k-points, the list's energies can be several meV off.", "Spins are parallel out to 3.14 Å, and opposed in all of the Co–Co pairs at 3.45 Å and in all at 4.94 Å.", "This is the lowest state found from 13 collinear starts. The list's distances and energies, per Co, are from rougher runs with fewer k-points, on the structure relaxed from parallel spins. With the full k-points, and relaxed only where that promised a gain, this state lies 1.4 meV per Co below parallel spins. Relaxing this order promised next to no gain, so its structure is the one to which the parallel start relaxed. The list leaves out further states, from −0.9 up.", "The electrons with a U may settle in several states, and this is the lowest that a search found in this cell."]}}